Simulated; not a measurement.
{"material": "amorphous Ca₀.₇Si₀.₃O₁.₁₁N₀.₁₂ on InP", "family": "amorphous insulators on silicon, germanium and other cubic channels", "design": {"channel": "InP", "host": "Ca", "guest": "Si", "share": 0.3, "nitrogen": 0.1}, "what": "one periodic stack of amorphous Ca₀.₇Si₀.₃O₁.₁₁N₀.₁₂ and InP(001), with two interfaces", "formula": "Ca49In48N10O88P40Si21", "method": "A stack is periodic, with two abrupt interfaces on InP(001), and has no native oxide, interlayer, hydrogen or fixed charge. Both of the channel's faces end in In. The insulator has just enough extra anions to take the electrons of the faces' cut bonds. The insulator was melted and quenched between the faces by the learned potential PET-MAD, with every mass set to 25 u, under restraints that keep the channel whole, its back bonds free of anions, the anions apart and the film unpolarised. Then r²SCAN relaxed it for up to about eight steps at one k-point, with the channel's inner planes held, and lined up the two sides by the potentials at their atoms. The insulator's edges are medians over 6 cells of the glass alone, which PET-MAD quenched and r²SCAN relaxed. They are from PBE0 with 1/ε∞ of exact exchange, in one snapshot of PET-MAD's zero-point and 300 K vibrations. The channel's edges are HSE06's at r²SCAN's lattice, with the valence edge raised as spin–orbit coupling raises r²SCAN's. The code is our DFT code, but for the channel's lattice and spin–orbit shift and the glass's ε∞, which are VASP's.", "check_against_measurements": {"summary": "This method failed its check, against internal photoemission from one group on 12 channels and photoemission from seven groups on silicon. Between channels, a change in the insulator's conduction edge over the channel's valence edge was 0.68 eV off (root mean square), where 0.5 was allowed and predicting no change gives 0.70. A change of insulator was 0.69 eV off for electrons, against 0.64, and 0.87 for holes, against 0.92. Without silica, both were about twice as far off as predicting no change. Against internal photoemission, the conduction edges of insulators other than silica lay 0.5 eV too low on silicon, on average, and 0.5 eV too high on germanium. Barriers for holes were 0.7 eV too high on average, and Al₂O₃'s and HfO₂'s on silicon 0.9 to 2.3 eV too high. Nine of the alloy channels weren't compared, SiGe among them. The channel's gap, which the barrier for electrons subtracts, is unchecked, as are the density, the permittivity and the bonds.", "properties": {}}, "caveats": ["The potential feels no long-range field, and it sets where the ions near the interface end up, and so the interface's dipole. Melting eight pairs again in r²SCAN moved their mean barriers by up to 0.7 eV, and the standard errors leave that out.", "A stack has a gap if r²SCAN gives it over 0.3 eV at its one k-point. The others are averaged in, and the mean is unsound if they are the majority.", "By our own rule, a cell is partly crystallised if its cations' strongest Bragg peak is over half a perfect crystal's. Glassy ones have 0.15 to 0.4 of it, and some lie between.", "The hybrid's gaps of these glasses can miss those of real films by about 2 eV either way. Silica's is 9.9 eV against a measured 8.9 (Afanas'ev and Stesmans, 2000)."], "this_stack": {"electron_barrier_ev": 2.718, "hole_barrier_ev": 1.011, "r2scan_gap_at_one_k_point_ev": 0.868}, "mean_of_all_stacks": {"electron_barrier_ev": 2.645, "hole_barrier_ev": 1.084, "percent_with_a_gap": 90.0}, "partly_crystallised": false, "strongest_bragg_peak_of_the_cations": 0.203, "mean_atom_of_the_channel_faces": {"bonds_to_insulator_anions": 2.0, "bonds_to_insulator_cations": 0.188, "bonds_along_the_face": 0.125, "share_with_under_four_bonds": 0.0}, "largest_force_left_ev_angstrom": 0.077, "quench_ps": 13.8, "structure_from_learned_potential": {"lattice_angstrom": [[11.81, 0.0, 0.0], [0.0, 11.81, 0.0], [0.0, 0.0, 34.855]], "sites_fractional": [["In", 0.9898, 0.991, 0.4219], ["In", 0.2599, 0.2623, 0.4224], ["In", 0.9901, 0.5029, 0.4179], ["In", 0.2163, 0.7131, 0.4181], ["In", 0.5087, 0.0234, 0.4231], ["In", 0.7501, 0.2189, 0.4308], ["In", 0.4975, 0.4835, 0.4342], ["In", 0.7593, 0.7904, 0.427], ["P", 0.1237, 0.3747, 0.3809], ["P", 0.3718, 0.129, 0.3803], ["P", 0.1244, 0.8737, 0.3814], ["P", 0.3789, 0.611, 0.3852], ["P", 0.6351, 0.3739, 0.3895], ["P", 0.8743, 0.1247, 0.3801], ["P", 0.6183, 0.8824, 0.3812], ["P", 0.86, 0.6377, 0.3832], ["In", 0.9992, 0.2484, 0.3384], ["In", 0.249, 0.9997, 0.3386], ["In", 0.9951, 0.7489, 0.3391], ["In", 0.2519, 0.4987, 0.3386], ["In", 0.5064, 0.2566, 0.341], ["In", 0.7482, 0.9998, 0.3383], ["In", 0.498, 0.7466, 0.3408], ["In", 0.7449, 0.5007, 0.3412], ["P", 0.125, 0.125, 0.2965], ["P", 0.375, 0.375, 0.2965], ["P", 0.125, 0.625, 0.2965], ["P", 0.375, 0.875, 0.2965], ["P", 0.625, 0.125, 0.2965], ["P", 0.875, 0.375, 0.2965], ["P", 0.625, 0.625, 0.2965], ["P", 0.875, 0.875, 0.2965], ["In", 0.0, 0.0, 0.2541], ["In", 0.25, 0.25, 0.2541], ["In", 0.0, 0.5, 0.2541], ["In", 0.25, 0.75, 0.2541], ["In", 0.5, 0.0, 0.2541], ["In", 0.75, 0.25, 0.2541], ["In", 0.5, 0.5, 0.2541], ["In", 0.75, 0.75, 0.2541], ["P", 0.125, 0.375, 0.2118], ["P", 0.375, 0.125, 0.2118], ["P", 0.125, 0.875, 0.2118], ["P", 0.375, 0.625, 0.2118], ["P", 0.625, 0.375, 0.2118], ["P", 0.875, 0.125, 0.2118], ["P", 0.625, 0.875, 0.2118], ["P", 0.875, 0.625, 0.2118], ["In", 0.0, 0.25, 0.1694], ["In", 0.25, 0.0, 0.1694], ["In", 0.0, 0.75, 0.1694], ["In", 0.25, 0.5, 0.1694], ["In", 0.5, 0.25, 0.1694], ["In", 0.75, 0.0, 0.1694], ["In", 0.5, 0.75, 0.1694], ["In", 0.75, 0.5, 0.1694], ["P", 0.125, 0.125, 0.1271], ["P", 0.375, 0.375, 0.1271], ["P", 0.125, 0.625, 0.1271], ["P", 0.375, 0.875, 0.1271], ["P", 0.625, 0.125, 0.1271], ["P", 0.875, 0.375, 0.1271], ["P", 0.625, 0.625, 0.1271], ["P", 0.875, 0.875, 0.1271], ["In", 0.0013, 0.9996, 0.0855], ["In", 0.257, 0.2459, 0.0851], ["In", 0.0017, 0.4994, 0.082], ["In", 0.2515, 0.7428, 0.0846], ["In", 0.5025, 0.9979, 0.0876], ["In", 0.7555, 0.2526, 0.0823], ["In", 0.5064, 0.4915, 0.0848], ["In", 0.759, 0.7427, 0.0853], ["P", 0.1378, 0.3675, 0.0401], ["P", 0.3903, 0.1234, 0.0435], ["P", 0.1216, 0.8692, 0.0438], ["P", 0.3815, 0.6168, 0.0436], ["P", 0.6254, 0.3721, 0.037], ["P", 0.8917, 0.1288, 0.0402], ["P", 0.6279, 0.8717, 0.0481], ["P", 0.8851, 0.6357, 0.0372], ["In", 0.0614, 0.2032, 0.9982], ["In", 0.273, 0.9775, 0.0083], ["In", 0.983, 0.8083, 0.992], ["In", 0.277, 0.4837, 0.999], ["In", 0.5447, 0.1985, 0.9971], ["In", 0.743, 0.0037, 0.008], ["In", 0.4999, 0.7567, 0.0059], ["In", 0.7256, 0.534, 0.0006], ["Ca", 0.7104, 0.4457, 0.7152], ["N", 0.7824, 0.3744, 0.8439], ["Ca", 0.8868, 0.3849, 0.6123], ["O", 0.9967, 0.4241, 0.8994], ["Ca", 0.5236, 0.0354, 0.9198], ["O", 0.0935, 0.601, 0.682], ["O", 0.448, 0.1684, 0.5067], ["O", 0.5585, 0.5084, 0.8316], ["Ca", 0.7864, 0.3869, 0.5153], ["Si", 0.6428, 0.4866, 0.6249], ["N", 0.4078, 0.22, 0.8091], ["O", 0.9646, 0.7246, 0.863], ["O", 0.9471, 0.9316, 0.8874], ["O", 0.6311, 0.2784, 0.518], ["O", 0.7045, 0.4466, 0.5833], ["O", 0.2591, 0.9334, 0.5997], ["O", 0.9143, 0.0911, 0.7155], ["O", 0.3112, 0.7117, 0.5867], ["O", 0.6133, 0.6589, 0.972], ["O", 0.8407, 0.3799, 0.764], ["Si", 0.0144, 0.2881, 0.9087], ["Si", 0.9707, 0.5417, 0.6728], ["Ca", 0.1615, 0.8412, 0.6523], ["O", 0.5435, 0.1988, 0.6237], ["Ca", 0.2716, 0.7481, 0.9336], ["O", 0.5109, 0.0445, 0.8512], ["Si", 0.1818, 0.4967, 0.7964], ["Ca", 0.1722, 0.3943, 0.6709], ["O", 0.9383, 0.4386, 0.4689], ["O", 0.0493, 0.0967, 0.4658], ["O", 0.4345, 0.8066, 0.7587], ["O", 0.9491, 0.7023, 0.5499], ["Si", 0.4315, 0.3184, 0.9266], ["Si", 0.397, 0.0881, 0.8282], ["O", 0.6897, 0.6271, 0.8821], ["O", 0.1693, 0.2217, 0.7039], ["O", 0.3812, 0.0044, 0.7864], ["O", 0.6909, 0.8982, 0.8961], ["O", 0.3938, 0.3519, 0.4574], ["Ca", 0.4309, 0.052, 0.6199], ["Si", 0.3142, 0.8847, 0.4869], ["Ca", 0.2367, 0.2871, 0.8389], ["O", 0.3389, 0.4763, 0.6914], ["Si", 0.909, 0.0174, 0.6749], ["Si", 0.252, 0.1318, 0.6823], ["Ca", 0.0997, 0.6248, 0.5907], ["O", 0.204, 0.4694, 0.6139], ["O", 0.2096, 0.9993, 0.6855], ["O", 0.2312, 0.4829, 0.8412], ["O", 0.5173, 0.5792, 0.4851], ["O", 0.1656, 0.0773, 0.9751], ["Ca", 0.5355, 0.6934, 0.684], ["Si", 0.9322, 0.82, 0.5745], ["O", 0.0899, 0.2211, 0.8768], ["Ca", 0.2298, 0.15, 0.919], ["Ca", 0.3525, 0.5711, 0.6317], ["Si", 0.6309, 0.6492, 0.5014], ["Si", 0.3628, 0.2764, 0.4974], ["O", 0.2875, 0.1799, 0.6406], ["O", 0.5468, 0.9281, 0.6668], ["Ca", 0.837, 0.7449, 0.6621], ["N", 0.0061, 0.7433, 0.9376], ["O", 0.9257, 0.9235, 0.7965], ["Ca", 0.3299, 0.628, 0.5208], ["O", 0.6012, 0.71, 0.543], ["Ca", 0.0709, 0.0258, 0.5879], ["O", 0.2979, 0.5553, 0.776], ["Si", 0.2768, 0.9141, 0.8685], ["O", 0.5074, 0.4479, 0.6219], ["O", 0.3594, 0.3538, 0.5355], ["Si", 0.6522, 0.6096, 0.8374], ["O", 0.9677, 0.8938, 0.6844], ["O", 0.5548, 0.3506, 0.908], ["Ca", 0.6224, 0.7973, 0.6031], ["O", 0.1684, 0.5532, 0.5345], ["Si", 0.3419, 0.8439, 0.5786], ["O", 0.8982, 0.2196, 0.9186], ["O", 0.4296, 0.1927, 0.9466], ["N", 0.2342, 0.2219, 0.481], ["Ca", 0.7672, 0.3587, 0.9093], ["Ca", 0.8058, 0.0632, 0.7692], ["O", 0.1882, 0.5722, 0.9587], ["O", 0.7143, 0.3945, 0.6532], ["Ca", 0.7603, 0.7431, 0.9325], ["O", 0.5721, 0.7206, 0.8253], ["N", 0.0651, 0.5794, 0.7944], ["Si", 0.8031, 0.3013, 0.8029], ["O", 0.3492, 0.8461, 0.5306], ["O", 0.2199, 0.9812, 0.4908], ["O", 0.6904, 0.8106, 0.7068], ["O", 0.9556, 0.0812, 0.6377], ["Ca", 0.8987, 0.563, 0.7645], ["O", 0.1098, 0.1117, 0.7778], ["O", 0.8365, 0.2142, 0.4826], ["O", 0.3731, 0.1279, 0.7078], ["O", 0.8039, 0.51, 0.9491], ["Ca", 0.9193, 0.5294, 0.8509], ["O", 0.9009, 0.1994, 0.8021], ["Ca", 0.5299, 0.8539, 0.8649], ["Ca", 0.9971, 0.5451, 0.9521], ["Ca", 0.7825, 0.6205, 0.5708], ["O", 0.644, 0.0263, 0.7294], ["Si", 0.5901, 0.1578, 0.5004], ["Ca", 0.533, 0.3215, 0.5708], ["O", 0.3805, 0.6236, 0.8982], ["O", 0.8118, 0.8013, 0.598], ["O", 0.4006, 0.4209, 0.9572], ["O", 0.6407, 0.0496, 0.5247], ["O", 0.9328, 0.9381, 0.5512], ["N", 0.2753, 0.0531, 0.8548], ["Ca", 0.2648, 0.1905, 0.7609], ["Ca", 0.3834, 0.9194, 0.7055], ["O", 0.3747, 0.8975, 0.9018], ["O", 0.6536, 0.76, 0.4737], ["O", 0.7625, 0.6296, 0.8085], ["N", 0.6546, 0.0953, 0.9663], ["Ca", 0.576, 0.317, 0.8389], ["O", 0.8723, 0.5893, 0.7022], ["Ca", 0.5512, 0.8873, 0.5175], ["O", 0.9799, 0.404, 0.6749], ["O", 0.17, 0.3649, 0.78], ["Ca", 0.0131, 0.5887, 0.5019], ["O", 0.3349, 0.7494, 0.677], ["O", 0.4297, 0.9289, 0.4676], ["O", 0.0952, 0.6199, 0.444], ["Ca", 0.4363, 0.3115, 0.6634], ["O", 0.2157, 0.8484, 0.7661], ["O", 0.6865, 0.2274, 0.7902], ["Ca", 0.6205, 0.731, 0.764], ["Ca", 0.0943, 0.7648, 0.8149], ["O", 0.4706, 0.8901, 0.5861], ["Ca", 0.5394, 0.5515, 0.9205], ["Ca", 0.0644, 0.9678, 0.7418], ["Ca", 0.3894, 0.6141, 0.8334], ["O", 0.5629, 0.3101, 0.7132], ["N", 0.1595, 0.8394, 0.8797], ["Si", 0.3406, 0.8698, 0.785], ["N", 0.6508, 0.6275, 0.635], ["O", 0.8644, 0.9085, 0.4525], ["Si", 0.1585, 0.1038, 0.4949], ["O", 0.9308, 0.5756, 0.6287], ["O", 0.7659, 0.9938, 0.6677], ["Ca", 0.6763, 0.2053, 0.6658], ["O", 0.0396, 0.8202, 0.6046], ["N", 0.6132, 0.1306, 0.453], ["Ca", 0.5353, 0.1668, 0.7546], ["O", 0.961, 0.3808, 0.5528], ["O", 0.3686, 0.8505, 0.9816], ["O", 0.741, 0.5712, 0.507], ["Ca", 0.8212, 0.03, 0.9234], ["O", 0.8379, 0.8946, 0.9733], ["Ca", 0.8338, 0.0288, 0.5042], ["Ca", 0.0099, 0.2553, 0.7474], ["Ca", 0.4439, 0.4556, 0.7442], ["Si", 0.023, 0.8147, 0.8952], ["Ca", 0.0273, 0.077, 0.8333], ["Ca", 0.825, 0.8403, 0.8442], ["Ca", 0.1756, 0.3791, 0.5597], ["Ca", 0.0046, 0.2812, 0.4949], ["O", 0.2741, 0.7634, 0.4714], ["Si", 0.6604, 0.9399, 0.6937], ["O", 0.5799, 0.5782, 0.7319], ["O", 0.3365, 0.8289, 0.8307], ["O", 0.1118, 0.1377, 0.537], ["O", 0.3284, 0.3125, 0.8959], ["Ca", 0.2452, 0.4856, 0.9049], ["O", 0.0966, 0.2914, 0.9474], ["Ca", 0.2436, 0.6423, 0.7208]]}, "structure_after_r2scan": {"lattice_angstrom": [[11.81, 0.0, 0.0], [0.0, 11.81, 0.0], [0.0, 0.0, 34.855]], "sites_fractional": [["In", 0.9864, 0.99, 0.4219], ["In", 0.2556, 0.2609, 0.421], ["In", 0.9872, 0.5006, 0.4165], ["In", 0.214, 0.7125, 0.417], ["In", 0.5049, 0.0202, 0.4221], ["In", 0.7452, 0.2202, 0.4294], ["In", 0.4935, 0.4818, 0.4343], ["In", 0.7554, 0.7881, 0.4268], ["P", 0.1214, 0.3738, 0.3796], ["P", 0.3687, 0.1278, 0.3795], ["P", 0.1224, 0.8748, 0.3811], ["P", 0.3778, 0.6105, 0.385], ["P", 0.6321, 0.3753, 0.3889], ["P", 0.8726, 0.1243, 0.3798], ["P", 0.6168, 0.8809, 0.3806], ["P", 0.8572, 0.6376, 0.3826], ["In", 0.9975, 0.2465, 0.338], ["In", 0.2477, 0.9985, 0.3383], ["In", 0.9945, 0.7484, 0.3393], ["In", 0.2516, 0.4986, 0.3385], ["In", 0.505, 0.2555, 0.3413], ["In", 0.7474, 0.9985, 0.3384], ["In", 0.4968, 0.7453, 0.3407], ["In", 0.7439, 0.5, 0.3408], ["P", 0.125, 0.125, 0.2965], ["P", 0.375, 0.375, 0.2965], ["P", 0.125, 0.625, 0.2965], ["P", 0.375, 0.875, 0.2965], ["P", 0.625, 0.125, 0.2965], ["P", 0.875, 0.375, 0.2965], ["P", 0.625, 0.625, 0.2965], ["P", 0.875, 0.875, 0.2965], ["In", 0.0, 0.0, 0.2541], ["In", 0.25, 0.25, 0.2541], ["In", 0.0, 0.5, 0.2541], ["In", 0.25, 0.75, 0.2541], ["In", 0.5, 0.0, 0.2541], ["In", 0.75, 0.25, 0.2541], ["In", 0.5, 0.5, 0.2541], ["In", 0.75, 0.75, 0.2541], ["P", 0.125, 0.375, 0.2118], ["P", 0.375, 0.125, 0.2118], ["P", 0.125, 0.875, 0.2118], ["P", 0.375, 0.625, 0.2118], ["P", 0.625, 0.375, 0.2118], ["P", 0.875, 0.125, 0.2118], ["P", 0.625, 0.875, 0.2118], ["P", 0.875, 0.625, 0.2118], ["In", 0.0, 0.25, 0.1694], ["In", 0.25, 0.0, 0.1694], ["In", 0.0, 0.75, 0.1694], ["In", 0.25, 0.5, 0.1694], ["In", 0.5, 0.25, 0.1694], ["In", 0.75, 0.0, 0.1694], ["In", 0.5, 0.75, 0.1694], ["In", 0.75, 0.5, 0.1694], ["P", 0.125, 0.125, 0.1271], ["P", 0.375, 0.375, 0.1271], ["P", 0.125, 0.625, 0.1271], ["P", 0.375, 0.875, 0.1271], ["P", 0.625, 0.125, 0.1271], ["P", 0.875, 0.375, 0.1271], ["P", 0.625, 0.625, 0.1271], ["P", 0.875, 0.875, 0.1271], ["In", 0.9995, 0.0002, 0.0847], ["In", 0.2548, 0.2482, 0.0847], ["In", 0.0004, 0.5005, 0.0817], ["In", 0.2486, 0.7454, 0.0841], ["In", 0.4998, 0.0004, 0.0873], ["In", 0.7534, 0.2539, 0.082], ["In", 0.504, 0.493, 0.084], ["In", 0.7578, 0.744, 0.0854], ["P", 0.1346, 0.3693, 0.0392], ["P", 0.3879, 0.1262, 0.043], ["P", 0.1165, 0.8677, 0.042], ["P", 0.3784, 0.6202, 0.0429], ["P", 0.623, 0.3728, 0.0358], ["P", 0.885, 0.1276, 0.0396], ["P", 0.626, 0.873, 0.0484], ["P", 0.8832, 0.6384, 0.0371], ["In", 0.0515, 0.2054, 0.9986], ["In", 0.2675, 0.982, 0.0083], ["In", 0.976, 0.8066, 0.989], ["In", 0.2711, 0.4895, 0.998], ["In", 0.5423, 0.1988, 0.9957], ["In", 0.7371, 0.0019, 0.0057], ["In", 0.4966, 0.7629, 0.0055], ["In", 0.7202, 0.5405, 0.0008], ["Ca", 0.6981, 0.4433, 0.7124], ["N", 0.7712, 0.3863, 0.8381], ["Ca", 0.8814, 0.3799, 0.6108], ["O", 0.9747, 0.425, 0.8971], ["Ca", 0.4968, 0.0397, 0.9205], ["O", 0.0856, 0.6322, 0.6696], ["O", 0.44, 0.1656, 0.5038], ["O", 0.5506, 0.5052, 0.8227], ["Ca", 0.7787, 0.3858, 0.515], ["Si", 0.6366, 0.4821, 0.6228], ["N", 0.399, 0.225, 0.8097], ["O", 0.9701, 0.7263, 0.8587], ["O", 0.9459, 0.9332, 0.8843], ["O", 0.6203, 0.2803, 0.5151], ["O", 0.6979, 0.4422, 0.5812], ["O", 0.2498, 0.9299, 0.5989], ["O", 0.9032, 0.0964, 0.7137], ["O", 0.3042, 0.7094, 0.5842], ["O", 0.6073, 0.6628, 0.9715], ["O", 0.8317, 0.3839, 0.7589], ["Si", 0.9927, 0.2886, 0.9062], ["Si", 0.9713, 0.5514, 0.666], ["Ca", 0.1431, 0.8311, 0.6528], ["O", 0.5335, 0.1928, 0.6224], ["Ca", 0.2728, 0.7507, 0.9333], ["O", 0.5078, 0.0528, 0.8528], ["Si", 0.1762, 0.4968, 0.7937], ["Ca", 0.1689, 0.3626, 0.6624], ["O", 0.9352, 0.4389, 0.4677], ["O", 0.0402, 0.0958, 0.4663], ["O", 0.4345, 0.8162, 0.7601], ["O", 0.9405, 0.7056, 0.5475], ["Si", 0.4213, 0.3245, 0.926], ["Si", 0.3927, 0.0949, 0.83], ["O", 0.6851, 0.599, 0.8799], ["O", 0.1577, 0.2086, 0.7047], ["O", 0.3764, 0.0114, 0.7887], ["O", 0.698, 0.8822, 0.8907], ["O", 0.3874, 0.3506, 0.4558], ["Ca", 0.4186, 0.0475, 0.6202], ["Si", 0.3094, 0.8836, 0.4851], ["Ca", 0.2275, 0.2907, 0.8387], ["O", 0.3225, 0.4622, 0.689], ["Si", 0.9003, 0.0226, 0.6735], ["Si", 0.2447, 0.1243, 0.6826], ["Ca", 0.0931, 0.6263, 0.5887], ["O", 0.1974, 0.4655, 0.6101], ["O", 0.2062, 0.9915, 0.6821], ["O", 0.2208, 0.4901, 0.8393], ["O", 0.5125, 0.5782, 0.4844], ["O", 0.1606, 0.0841, 0.9755], ["Ca", 0.5327, 0.6921, 0.682], ["Si", 0.9219, 0.8217, 0.5726], ["O", 0.0758, 0.2256, 0.8754], ["Ca", 0.2117, 0.1582, 0.9185], ["Ca", 0.3438, 0.5663, 0.6301], ["Si", 0.6259, 0.6484, 0.5007], ["Si", 0.3554, 0.2745, 0.4957], ["O", 0.2762, 0.1835, 0.6417], ["O", 0.5393, 0.9211, 0.6656], ["Ca", 0.8332, 0.7539, 0.6606], ["N", 0.9901, 0.7399, 0.934], ["O", 0.9072, 0.9385, 0.7935], ["Ca", 0.322, 0.628, 0.5197], ["O", 0.594, 0.7092, 0.5419], ["Ca", 0.0636, 0.0237, 0.5877], ["O", 0.2917, 0.5571, 0.7737], ["Si", 0.2747, 0.9157, 0.8693], ["O", 0.5009, 0.4436, 0.62], ["O", 0.3525, 0.3515, 0.5338], ["Si", 0.6495, 0.5981, 0.8344], ["O", 0.9609, 0.9002, 0.6829], ["O", 0.5427, 0.3563, 0.9059], ["Ca", 0.6132, 0.7937, 0.6019], ["O", 0.1583, 0.5553, 0.5316], ["Si", 0.3333, 0.8428, 0.5773], ["O", 0.8739, 0.2219, 0.9121], ["O", 0.42, 0.2008, 0.9471], ["N", 0.2258, 0.2222, 0.4794], ["Ca", 0.7591, 0.3823, 0.9036], ["Ca", 0.7918, 0.0716, 0.7666], ["O", 0.1821, 0.576, 0.9572], ["O", 0.708, 0.3882, 0.6508], ["Ca", 0.7606, 0.733, 0.9294], ["O", 0.5711, 0.7153, 0.8264], ["N", 0.059, 0.5777, 0.7894], ["Si", 0.7922, 0.3094, 0.7985], ["O", 0.3408, 0.8505, 0.5294], ["O", 0.2154, 0.9812, 0.4852], ["O", 0.6855, 0.8112, 0.7068], ["O", 0.9446, 0.0889, 0.6363], ["Ca", 0.8913, 0.5675, 0.7593], ["O", 0.0994, 0.1119, 0.7791], ["O", 0.8284, 0.2155, 0.4814], ["O", 0.3651, 0.1207, 0.7078], ["O", 0.7975, 0.5221, 0.949], ["Ca", 0.9175, 0.5304, 0.8451], ["O", 0.8896, 0.2076, 0.7991], ["Ca", 0.5321, 0.8593, 0.8622], ["Ca", 0.9907, 0.5433, 0.9502], ["Ca", 0.7782, 0.6181, 0.5709], ["O", 0.6351, 0.0307, 0.7263], ["Si", 0.5822, 0.1586, 0.4978], ["Ca", 0.525, 0.3172, 0.5695], ["O", 0.3769, 0.6252, 0.8959], ["O", 0.8018, 0.8018, 0.596], ["O", 0.3941, 0.4292, 0.9561], ["O", 0.6336, 0.0509, 0.522], ["O", 0.9236, 0.9407, 0.5498], ["N", 0.275, 0.0567, 0.858], ["Ca", 0.2565, 0.1838, 0.7616], ["Ca", 0.3719, 0.9065, 0.7038], ["O", 0.377, 0.8923, 0.9005], ["O", 0.6484, 0.7592, 0.4729], ["O", 0.7596, 0.6315, 0.8061], ["N", 0.6415, 0.0871, 0.9641], ["Ca", 0.5686, 0.3171, 0.8365], ["O", 0.8759, 0.5962, 0.6969], ["Ca", 0.5442, 0.8871, 0.5171], ["O", 0.9901, 0.4156, 0.6707], ["O", 0.1675, 0.3634, 0.7791], ["Ca", 0.0045, 0.5961, 0.499], ["O", 0.3336, 0.7348, 0.6764], ["O", 0.4266, 0.9235, 0.4658], ["O", 0.0894, 0.6216, 0.4414], ["Ca", 0.4304, 0.3088, 0.6623], ["O", 0.2132, 0.8584, 0.7653], ["O", 0.6761, 0.2333, 0.7865], ["Ca", 0.6125, 0.7293, 0.7636], ["Ca", 0.1148, 0.7511, 0.8157], ["O", 0.4621, 0.8886, 0.585], ["Ca", 0.5314, 0.5547, 0.9216], ["Ca", 0.0475, 0.9678, 0.7435], ["Ca", 0.39, 0.6149, 0.8309], ["O", 0.5529, 0.3092, 0.7117], ["N", 0.1594, 0.8396, 0.8817], ["Si", 0.3368, 0.8777, 0.785], ["N", 0.6455, 0.6226, 0.6329], ["O", 0.8595, 0.9077, 0.4514], ["Si", 0.1536, 0.1018, 0.4938], ["O", 0.9211, 0.5715, 0.6222], ["O", 0.7583, 0.9917, 0.6658], ["Ca", 0.6683, 0.1983, 0.6643], ["O", 0.0278, 0.8223, 0.6032], ["N", 0.6064, 0.1334, 0.4503], ["Ca", 0.5235, 0.1654, 0.753], ["O", 0.9547, 0.3703, 0.5513], ["O", 0.3673, 0.8589, 0.9804], ["O", 0.7366, 0.571, 0.506], ["Ca", 0.8075, 0.0246, 0.9192], ["O", 0.832, 0.8952, 0.9706], ["Ca", 0.827, 0.0297, 0.5028], ["Ca", 0.0049, 0.2575, 0.7472], ["Ca", 0.4365, 0.4532, 0.7436], ["Si", 0.0195, 0.8156, 0.893], ["Ca", 0.0059, 0.0826, 0.8324], ["Ca", 0.8253, 0.8361, 0.8396], ["Ca", 0.1666, 0.3806, 0.5558], ["Ca", 0.9977, 0.2802, 0.4935], ["O", 0.2687, 0.7611, 0.4706], ["Si", 0.6526, 0.9387, 0.6923], ["O", 0.5708, 0.5777, 0.7299], ["O", 0.3275, 0.8317, 0.8301], ["O", 0.1141, 0.1312, 0.5368], ["O", 0.3143, 0.3179, 0.8967], ["Ca", 0.2412, 0.4948, 0.9027], ["O", 0.0682, 0.2905, 0.9465], ["Ca", 0.2306, 0.6211, 0.7147]]}, "definitions": "The barrier for holes is the channel's valence edge less the insulator's, and that for electrons is the insulator's conduction edge less the channel's. By our own rule, the glass's valence edge passes over one filled level for every 20 anions, which in oxides usually puts it 0.2 to 0.7 eV under the highest, and with nitrogen can put it further. Its conduction edge passes over up to as many empty levels that are spread over fewer than ten atoms.", "run_times": ["r²SCAN and HSE06 on the channel's crystal in our DFT code (8 atoms): 28 s on 16 vCPUs (AMD EPYC).", "melt, quench and vibrations of the glass with PET-MAD, 6 runs (112 atoms): 1,668 to 2,996 s each on 4 vCPUs (AMD EPYC, Intel Xeon).", "r²SCAN relaxation of the glass in our DFT code, 6 runs (112 atoms): 234 to 1,024 s each on 16 vCPUs (AMD EPYC, Intel Xeon).", "levels of the glass in our DFT code, once with HSE06 and twice with dielectric-dependent PBE0, 6 runs (112 atoms): 234 to 1,181 s each on 16 vCPUs (AMD EPYC, Intel Xeon).", "melt and quench of the insulator on the channel with PET-MAD, 10 runs (256 atoms): 764 to 1,571 s each on 16 vCPUs (AMD EPYC, Intel Xeon).", "r²SCAN relaxation of the stack in our DFT code, 10 runs (256 atoms): 234 to 544 s each on 16 vCPUs (AMD EPYC, Intel Xeon)."]}